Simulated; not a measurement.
{"formula": "Co2Rh2IrPt2", "space_group": "C2/m", "property": "Mössbauer parameters", "of": {"nucleus": "193Ir"}, "method": {"name": "r²SCAN", "program": "dft", "known_error": "These runs use the DFT code's usual PAW data, as the ground state did."}, "notes": ["The hyperfine field rests on the calculated magnetic order, leaves out its orbital and dipolar parts, which can be as large, and isn't given as a value. It has hardly been tested at this nucleus, and may be several times off.", "Spin–orbit coupling is left out, which can move the gradients at and beside Ir and Pt. In our tests it moved some heavy elements' by next to nothing, and Bi's in Bi₂Se₃ by over half.", "The gradients are those of the magnetic state, whose order, uneven filling of the orbitals or slight distortion can give a site a gradient or an asymmetry that the structure's symmetry forbids.", "The remaining notes are on the crystal's structure and ground state.", "r²SCAN puts the magnetic metals Cr, Fe and Co too low in energy beside many of their compounds, so one that has been made can seem unstable, most of all where that element is among its competing phases.", "r²SCAN can give a metal moments that are too large, or that the real one lacks, and can choose the wrong order."], "values": {"sites": {"Ir": {"isomer_shift_mm_per_s": 0.52, "quadrupole_splitting_mm_per_s": 0.71, "Vzz_1e21_V_per_m2": 4.6, "asymmetry": 0.05, "Vzz_axis": "towards a neighbouring Pt", "contact_hyperfine_field_T": null}}}, "structure": {"cell": {"a": 8.463, "b": 3.804, "c": 5.99, "beta": 97.45}, "sites": [["Co", "4i", 0.2825, 0, 0.8732], ["Rh", "4i", 0.4295, 0, 0.2737], ["Ir", "2a", 0, 0, 0], ["Pt", "4i", 0.1458, 0, 0.4202]], "relaxed_in": "r²SCAN", "starting_structure": "a calculated one from the Alexandria database"}, "ground_state": {"method": "r²SCAN", "program": "dft", "energy_above_hull_meV_per_atom": 79, "magnetic_order": "ferromagnetic"}, "notes_on_the_results": {"notes": ["The parameters are for atoms at rest. Velocities are for the γ ray of 73 keV. The splitting has the sign of eQVzz, for the ground level's tabulated quadrupole moment Q of +751 mb (Stone, IAEA, INDC(NDS)-0833, 2021).", "At Ir the calculation gives a contact hyperfine field of −65.4 T, counted as positive along the crystal's net spin moment.", "By Löwdin's projections in the DFT code, Ir's d orbitals hold 7.95 electrons, and dxy + dx²−y² − (dxz + dyz)/2 − dz² is +0.07, with z along the axis of Vzz. These counts move charge from anions to cations, so they compare only between sites with like neighbours, and to about 0.03 electron. A positive imbalance makes Vzz more positive, but uneven p orbitals, which aren't counted, often outweigh it.", "The isomer shift is against Ir metal, from the density at the nucleus by a straight line that is fitted to the measured shifts of 7 sites. So few sites make the known error itself unsure, and five of them are complex ions, which we calculated in salts of our own choice."]}, "run_times": {"this_property": ["r²SCAN single point with electric field gradients (7 atoms, 4,224 k-points, spin-polarised): 2.8 min on 16 vCPUs (Intel Xeon).", "r²SCAN single point with electric field gradients on a coarser k-mesh as a check (7 atoms, 2,160 k-points, spin-polarised): 72 s on 16 vCPUs (Intel Xeon).", "r²SCAN single point (7 atoms, 960 k-points, spin-polarised): 76 s on 16 vCPUs (Intel Xeon).", "Together these used 83 vCPU-minutes."]}}